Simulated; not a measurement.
{"formula": "Pd2IrSe2", "space_group": "Ibam", "property": "Mössbauer parameters", "of": {"nucleus": "193Ir"}, "method": {"name": "r²SCAN", "program": "dft", "known_error": "These runs use's own PAW data, which differ from the ground state's."}, "notes": ["Spin–orbit coupling is left out, which can move the gradients at and beside Ir. In our tests it moved some heavy elements' by next to nothing, and Bi's in Bi₂Se₃ by over half."], "structure": {"cell": {"a": 6.094, "b": 10.446, "c": 5.418}, "sites": [["Pd", "8j", 0.1231, 0.3864, 0], ["Ir", "4a", 0, 0, 0.25], ["Se", "8j", 0.2241, 0.1466, 0]], "relaxed_in": "r²SCAN", "starting_structure": "a calculated one from the Alexandria database"}, "values": {"sites": {"Ir": {"isomer_shift_mm_per_s": -1.13, "quadrupole_splitting_mm_per_s": 1.43, "Vzz_1e21_V_per_m2": 9.16, "asymmetry": 0.28, "Vzz_axis": "along b"}}}, "ground_state": {"method": "r²SCAN", "program": "dft", "energy_above_hull_meV_per_atom": 126, "magnetic_order": "none"}, "notes_on_the_results": {"notes": ["The parameters are for atoms at rest. Velocities are for the γ ray of 73 keV. The splitting has the sign of eQVzz, for the ground level's tabulated quadrupole moment Q of +751 mb (Stone, IAEA, INDC(NDS)-0833, 2021).", "By Löwdin's projections in the DFT code, Ir's d orbitals hold 8.03 electrons, and dxy + dx²−y² − (dxz + dyz)/2 − dz² is +0.04, with z along the axis of Vzz. These counts move charge from anions to cations, so they compare only between sites with like neighbours, and to about 0.03 electron. A positive imbalance makes Vzz more positive, but uneven p orbitals, which aren't counted, often outweigh it.", "The isomer shift is against Ir metal, from the density at the nucleus by a straight line that is fitted to the measured shifts of 7 sites. So few sites make the known error itself unsure, and five of them are complex ions, which we calculated in salts of our own choice."]}, "run_times": {"this_property": ["r²SCAN single point with electric field gradients (10 atoms, 2,400 k-points): 31 s on 16 vCPUs (Intel Xeon).", "r²SCAN single point with electric field gradients on a coarser k-mesh as a check (10 atoms, 1,152 k-points): 1.8 min on 4 vCPUs (Intel Xeon).", "r²SCAN single point (10 atoms, 576 k-points): 25 s on 4 vCPUs (AMD EPYC).", "Together these used 17 vCPU-minutes."]}}